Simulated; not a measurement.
{"material": "amorphous SiO₂/largely crystalline HfO₂ with an oxide layer of 50% Hg and 50% La", "family": "dipole layers between amorphous silica and largely crystalline hafnia", "design": {"dopant": "La", "codopant": "Hg", "share": 50}, "added_cations_1e14_per_cm2": {"Hg": 3.63, "La": 3.63}, "method": "Learned potentials made this structure. NEP89 quenched the two films, and PET-MAD relaxed them, and then, with every mass set to 25 u, melted the middle of the stack at 5000 K, held it at 3200 K for 4.5 ps, cooled it to 1400 K in 9 ps and then to 100 K, and relaxed it. r²SCAN at 500 eV (PAW, Γ point, dipole correction) then relaxed it for up to 12 steps, towards 0.12 eV/Å. Atoms tagged 0 stayed where the potentials put them, and those tagged 2 moved as one body. The undoped stacks' and crystalline oxides' values were calculated beforehand in the DFT code, with the same PAW files. A threshold shift is the vacuum step of a blank, which is the same stack with a layer of HfO₂, less this stack's.", "check_against_measurements": "This method missed its check: for six elements, differences between mean shifts were 0.32 V off, where 0.25 was allowed and predicting no change gives 0.44. That supports a large change's direction, and not its size. The other quantities are unchecked. No measured shift was compared for Hg.", "limits": "There is no silicon channel, gate metal or fixed charge, and the layer was put at the interface by hand. The potentials have no explicit long-range electrostatics. PET-MAD's energies favour large dipoles more than r²SCAN's do, so it probably exaggerates differences between layers. The slab's free faces can set its gap. The melt's height is fixed by an assumed volume for each oxide, which the added thickness mostly repeats.", "note": "This is one small glass. Its step scatters from glass to glass by 0.6 to 1.2 V, depending on the layer, so only the mean of many is a prediction. A state's shares are as the DFT code divides it among the atoms, and another division would give other shares.", "zero_of_the_shifts": "The blank only adds HfO₂ to HfO₂, which should shift nothing, yet its vacuum step lies 0.26 ± 0.05 V from that of the stack with no layer, for an unknown cause. So the zero of these shifts is unsure by about that much, and those from the blank were mostly more negative than the measured ones.", "left_out_of_the_mean_because": "the gap was under 0.2 eV", "r2SCAN": {"vacuum_step_hafnia_less_silica_eV": -1.295, "slab_gap_eV": 0.014, "highest_filled_state_shares": {"O": 0.91, "Si": 0.0, "Hf": 0.02, "Hg": 0.04, "La": 0.03}, "lowest_empty_state_shares": {"O": 0.94, "Si": 0.0, "Hf": 0.04, "Hg": 0.01, "La": 0.01}, "threshold_shift_V": 0.241, "largest_force_left_eV_per_angstrom": 0.113, "dopants": {"Hg": {"effective_coordination_number": 1.78, "oxygen_bond_angstrom": 2.096, "share_of_its_oxygens_on_Si": 0.29, "share_of_its_oxygens_on_Hf": 0.43}, "La": {"effective_coordination_number": 5.47, "oxygen_bond_angstrom": 2.431, "share_of_its_oxygens_on_Si": 0.33, "share_of_its_oxygens_on_Hf": 0.67}}, "Si_O_Si_bridges": 44, "oxygens_on_one_Si": 8, "O_O_bonds": 0}, "structure_from_the_learned_potentials": {"cell_angstrom": [10.5, 10.5, 29.0], "elements": "O Si O O O Si Si Si Si O O Si O O Si O O Si O O O Si O O O O O Si Si Si O O O O O Si O Si O Si O O O Si Si O O O Si Si O O Si O Si O O O O O O Si O O Si O O O O O O Si Hf O O Hf O Hf O Hf O O Hf O Hf O O O O O Hf Hf Hf O O Hf O O O Hf O Hf O Hf O O O O Hf Hf Hf Hf O Hf O O O Hf O O O O O Hf O Hf O O O O Hf O O O O Hf O O O O O Hf O O Hg O O O La O O Hg O O La La O O Hg La Hg O", "tags": "000101101000011110101101111000110100010111000001100111101000011001010111222211211122221111112221221122221111221112222112212122111112211121222211111111111111111111", "positions_angstrom": [[9.705, 2.914, 5.167], [5.353, 4.503, 6.578], [2.316, 9.972, 5.692], [6.212, 3.493, 10.433], [0.91, 6.389, 7.508], [9.158, 6.119, 12.01], [6.566, 9.605, 11.034], [0.956, 6.766, 5.909], [1.56, 7.08, 11.54], [6.154, 0.969, 7.774], [7.594, 1.298, 5.605], [10.492, 2.656, 8.318], [0.578, 3.699, 7.222], [5.055, 4.154, 14.252], [4.915, 2.559, 10.9], [1.498, 7.249, 9.913], [1.832, 10.185, 10.315], [9.18, 1.547, 5.944], [5.502, 10.143, 9.924], [6.654, 5.392, 6.199], [1.185, 3.56, 11.523], [1.637, 9.954, 11.935], [1.204, 1.643, 8.696], [10.498, 10.058, 12.216], [9.39, 5.307, 16.181], [5.275, 1.647, 12.134], [9.248, 4.454, 12.019], [7.882, 5.614, 7.204], [3.874, 9.891, 6.229], [2.011, 6.292, 8.694], [0.141, 6.744, 12.235], [6.313, 6.152, 9.849], [5.508, 2.968, 6.061], [2.527, 5.817, 11.832], [10.183, 0.298, 5.594], [0.75, 9.684, 6.157], [4.953, 0.424, 5.526], [7.621, 7.092, 9.535], [9.308, 1.839, 7.542], [2.446, 4.438, 10.978], [9.835, 0.16, 9.774], [3.771, 3.644, 11.259], [0.666, 5.363, 5.085], [6.073, 1.426, 6.208], [3.725, 6.947, 6.391], [9.153, 5.271, 6.36], [5.13, 4.514, 8.199], [2.215, 4.835, 9.398], [10.108, 3.342, 11.225], [10.303, 4.247, 5.901], [4.221, 5.457, 5.934], [9.904, 3.38, 9.626], [0.834, 0.113, 9.124], [7.836, 0.074, 11.496], [6.308, 4.62, 9.306], [3.804, 10.355, 7.793], [9.608, 1.926, 11.811], [2.442, 7.147, 5.455], [4.506, 8.368, 6.154], [0.769, 9.697, 7.791], [0.193, 8.203, 5.692], [7.819, 0.565, 16.332], [7.371, 8.544, 10.092], [7.91, 7.113, 7.855], [4.909, 0.551, 8.742], [2.117, 8.423, 12.212], [7.689, 4.542, 8.425], [4.348, 1.849, 9.526], [3.37, 6.848, 7.987], [2.528, 0.409, 12.844], [8.825, 6.484, 10.444], [9.393, 0.378, 11.319], [0.925, 6.517, 23.476], [0.916, 2.515, 21.908], [0.924, 5.04, 22.092], [4.423, 1.263, 23.488], [9.607, 1.128, 19.959], [4.348, 3.608, 15.977], [2.674, 5.366, 23.908], [0.925, 2.214, 19.701], [7.801, 1.806, 15.271], [7.944, 8.844, 18.261], [6.172, 3.926, 22.382], [6.174, 0.115, 23.915], [0.921, 1.26, 23.488], [7.92, 10.294, 22.094], [6.196, 8.935, 20.262], [2.656, 3.674, 20.251], [2.659, 8.851, 20.154], [0.936, 6.137, 18.224], [6.205, 4.907, 18.524], [4.392, 2.17, 19.726], [7.923, 6.516, 23.479], [4.419, 7.764, 21.901], [0.923, 10.295, 22.087], [9.674, 4.942, 18.588], [2.671, 2.557, 23.862], [7.918, 2.516, 21.902], [4.425, 6.022, 18.286], [9.726, 10.175, 18.467], [6.175, 7.806, 23.856], [7.922, 1.265, 23.486], [4.424, 10.291, 22.099], [2.673, 3.924, 22.386], [9.694, 3.679, 20.276], [3.745, 1.779, 15.431], [2.653, 1.172, 19.8], [7.885, 0.982, 17.963], [6.172, 9.178, 22.384], [9.672, 9.181, 22.372], [6.134, 10.125, 18.52], [2.64, 4.939, 18.614], [6.252, 1.11, 20.0], [4.423, 6.511, 23.483], [2.666, 7.809, 23.853], [9.665, 2.56, 23.864], [7.918, 7.766, 21.894], [0.948, 7.591, 19.738], [6.484, 10.161, 16.262], [9.674, 5.371, 23.906], [4.422, 5.04, 22.093], [9.654, 6.399, 20.012], [9.673, 7.811, 23.843], [4.408, 7.503, 19.774], [4.419, 2.512, 21.903], [2.671, 9.177, 22.378], [3.459, 9.284, 15.517], [0.872, 3.658, 18.283], [7.91, 6.209, 18.147], [4.662, 8.737, 18.205], [7.91, 7.521, 19.812], [9.674, 0.116, 23.904], [6.173, 5.365, 23.907], [0.721, 0.952, 18.023], [6.546, 6.789, 15.542], [7.928, 2.29, 19.793], [2.668, 0.114, 23.907], [6.207, 6.405, 20.03], [7.922, 5.043, 22.091], [0.925, 7.765, 21.89], [6.17, 2.557, 23.857], [9.671, 3.928, 22.387], [6.124, 3.661, 20.184], [0.649, 8.776, 18.095], [1.825, 1.882, 14.571], [9.688, 8.951, 20.237], [8.217, 6.445, 13.247], [4.245, 3.511, 18.202], [7.146, 4.638, 14.507], [9.172, 10.134, 16.262], [2.656, 6.374, 20.051], [4.834, 7.844, 15.611], [6.154, 4.219, 16.601], [2.776, 4.811, 16.317], [4.763, 0.14, 13.808], [2.718, 10.14, 17.713], [4.644, 0.897, 18.119], [8.015, 3.691, 18.391], [9.826, 1.964, 14.755], [8.448, 7.615, 16.17], [0.833, 4.996, 15.816], [5.818, 9.187, 12.367]]}, "structure_after_r2SCAN": {"cell_angstrom": [10.5, 10.5, 29.0], "elements": "O Si O O O Si Si Si Si O O Si O O Si O O Si O O O Si O O O O O Si Si Si O O O O O Si O Si O Si O O O Si Si O O O Si Si O O Si O Si O O O O O O Si O O Si O O O O O O Si Hf O O Hf O Hf O Hf O O Hf O Hf O O O O O Hf Hf Hf O O Hf O O O Hf O Hf O Hf O O O O Hf Hf Hf Hf O Hf O O O Hf O O O O O Hf O Hf O O O O Hf O O O O Hf O O O O O Hf O O Hg O O O La O O Hg O O La La O O Hg La Hg O", "tags": "000101101000011110101101111000110100010111000001100111101000011001010111222211211122221111112221221122221111221112222112212122111112211121222211111111111111111111", "positions_angstrom": [[9.705, 2.914, 5.167], [5.353, 4.503, 6.578], [2.316, 9.972, 5.692], [6.156, 3.601, 10.483], [0.91, 6.389, 7.508], [9.202, 6.179, 11.888], [6.59, 9.598, 10.984], [0.956, 6.766, 5.909], [1.621, 7.075, 11.522], [6.154, 0.969, 7.774], [7.594, 1.298, 5.605], [10.492, 2.656, 8.318], [0.578, 3.699, 7.222], [4.829, 4.238, 13.643], [4.898, 2.586, 10.866], [1.51, 7.253, 9.913], [1.789, 10.114, 10.253], [9.18, 1.547, 5.944], [5.474, 10.117, 9.92], [6.654, 5.392, 6.199], [1.098, 3.707, 11.574], [1.556, 9.947, 11.857], [1.204, 1.643, 8.696], [10.429, 10.049, 12.162], [9.174, 5.424, 15.573], [5.362, 1.665, 12.058], [9.124, 4.504, 11.942], [7.882, 5.614, 7.204], [3.874, 9.891, 6.229], [2.011, 6.292, 8.694], [0.217, 6.642, 12.213], [6.375, 6.186, 9.875], [5.508, 2.968, 6.061], [2.636, 5.847, 11.808], [10.183, 0.298, 5.594], [0.75, 9.684, 6.157], [4.953, 0.424, 5.526], [7.662, 7.135, 9.496], [9.308, 1.839, 7.542], [2.425, 4.458, 10.978], [9.802, 0.202, 9.733], [3.649, 3.522, 11.263], [0.666, 5.363, 5.085], [6.073, 1.426, 6.208], [3.725, 6.947, 6.391], [9.153, 5.271, 6.36], [5.13, 4.514, 8.199], [2.2, 4.835, 9.403], [10.057, 3.395, 11.19], [10.303, 4.247, 5.901], [4.221, 5.457, 5.934], [9.906, 3.43, 9.598], [0.804, 0.118, 9.094], [7.802, 0.12, 11.465], [6.307, 4.667, 9.296], [3.804, 10.355, 7.793], [9.584, 1.963, 11.748], [2.442, 7.147, 5.455], [4.506, 8.368, 6.154], [0.769, 9.697, 7.791], [0.193, 8.203, 5.692], [7.563, 0.724, 15.681], [7.438, 8.595, 10.033], [7.91, 7.113, 7.855], [4.909, 0.551, 8.742], [2.074, 8.445, 12.219], [7.689, 4.542, 8.425], [4.372, 1.866, 9.498], [3.37, 6.848, 7.987], [2.435, 0.494, 12.655], [8.932, 6.551, 10.335], [9.354, 0.409, 11.269], [0.682, 6.639, 22.783], [0.674, 2.637, 21.215], [0.682, 5.162, 21.399], [4.18, 1.385, 22.795], [9.35, 1.226, 19.278], [4.114, 3.702, 15.371], [2.432, 5.489, 23.215], [0.628, 2.366, 19.019], [7.579, 2.037, 14.721], [7.689, 8.979, 17.568], [5.93, 4.048, 21.689], [5.932, 0.237, 23.222], [0.678, 1.382, 22.795], [7.678, 10.416, 21.401], [5.96, 9.033, 19.572], [2.401, 3.811, 19.546], [2.416, 8.977, 19.434], [0.715, 6.279, 17.52], [5.995, 5.042, 17.859], [4.187, 2.306, 19.07], [7.681, 6.638, 22.786], [4.177, 7.886, 21.208], [0.68, 10.417, 21.394], [9.429, 5.076, 17.841], [2.429, 2.679, 23.169], [7.675, 2.639, 21.209], [4.204, 6.159, 17.586], [9.462, 10.286, 17.786], [5.933, 7.928, 23.163], [7.68, 1.387, 22.793], [4.181, 10.413, 21.406], [2.43, 4.047, 21.693], [9.46, 3.781, 19.557], [3.593, 1.833, 15.012], [2.397, 1.346, 19.23], [7.621, 1.108, 17.31], [5.93, 9.3, 21.691], [9.429, 9.303, 21.679], [5.902, 10.242, 17.875], [2.401, 5.084, 17.894], [6.019, 1.215, 19.351], [4.181, 6.633, 22.79], [2.424, 7.931, 23.16], [9.423, 2.683, 23.171], [7.676, 7.888, 21.2], [0.657, 7.697, 19.042], [6.213, 10.332, 15.598], [9.431, 5.494, 23.213], [4.18, 5.162, 21.4], [9.418, 6.506, 19.299], [9.431, 7.934, 23.15], [4.22, 7.613, 19.089], [4.177, 2.635, 21.21], [2.429, 9.299, 21.685], [3.153, 9.164, 15.01], [0.64, 3.796, 17.573], [7.659, 6.338, 17.462], [4.444, 8.861, 17.535], [7.681, 7.646, 19.116], [9.432, 0.239, 23.211], [5.93, 5.487, 23.214], [0.487, 1.084, 17.369], [6.23, 6.712, 14.974], [7.689, 2.408, 19.121], [2.426, 0.237, 23.214], [5.976, 6.508, 19.362], [7.68, 5.166, 21.398], [0.682, 7.888, 21.197], [5.927, 2.68, 23.164], [9.428, 4.051, 21.694], [5.883, 3.768, 19.49], [0.399, 8.909, 17.419], [1.648, 2.037, 14.123], [9.433, 9.052, 19.531], [8.218, 6.636, 13.049], [4.009, 3.647, 17.541], [6.976, 4.578, 13.878], [8.897, 10.279, 15.581], [2.422, 6.518, 19.374], [4.502, 7.702, 15.069], [5.951, 4.274, 15.951], [2.581, 4.974, 15.647], [4.648, 0.097, 13.556], [2.463, 10.231, 17.04], [4.372, 1.002, 17.518], [7.776, 3.812, 17.702], [9.688, 2.267, 14.552], [8.159, 7.715, 15.364], [0.626, 5.148, 15.087], [5.881, 9.09, 12.308]]}, "run_times": ["melt and quench of 2 cells with the learned potential PET-MAD, 64 runs (162 atoms): 2,483 to 5,645 s each on 4 vCPUs (AMD EPYC, Intel Xeon).", "r²SCAN relaxation, 117 runs (162 atoms): 129 to 1,489 s each on 16 vCPUs (AMD EPYC, Intel Xeon).", "HSE06 single point, 3 runs (162 atoms): 426 to 849 s each on 16 vCPUs (AMD EPYC, Intel Xeon)."]}